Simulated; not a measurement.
{"formula": "Mg2Mn3ScS8", "space_group": "C2/m", "property": "vacancy", "of": {"defect": "S vacancy", "site": ["S", "4i", 0.2367, 0, 0.2243], "charge": 0}, "method": {"name": "r²SCAN supercell, relaxed in a fixed cell", "program": "dft", "known_error": "In 25 pure metals the vacancy's energy was 0.3 eV from the measured one on average and up to 1.1 eV off; no alloy or metallic compound was checked, and of magnetic compounds only two oxides, whose O vacancies were 0.3 and 0.9 eV too high."}, "notes": ["It is in a ferrimagnetic supercell of 56 atoms that repeats every 10.6 Å.", "In the compound the chemical potential of S is at most its element's, and wherever it is lower, the vacancy costs less by as much.", "An element's sites are numbered in the order in which the structure lists them.", "The remaining notes are on the crystal's structure and ground state.", "r²SCAN can give a metal moments that are too large, or that the real one lacks, and can choose the wrong order."], "caution": "The crystal's structure or ground state is in some doubt; see the notes after the results.", "values": {"formation_energy_with_its_atom_put_in_its_element_eV": 0.87, "the_same_with_no_atom_moved_eV": 2.07, "element_as": "orthorhombic S₈ (space group Fddd)", "change_of_net_moment_muB": -0.6}, "structure": {"cell": {"a": 12.43, "b": 7.504, "c": 7.506, "beta": 127.13}, "sites": [["Mg", "4i", 0.376, 0, 0.6318], ["Mn", "2a", 0, 0, 0], ["Mn", "4e", 0.25, 0.25, 0], ["Sc", "2c", 0, 0, 0.5], ["S", "4i", 0.2367, 0, 0.2243], ["S", "4i", 0.2551, 0, 0.7937], ["S", "8j", 0.0114, 0.2298, 0.7651]], "relaxed_in": "r²SCAN", "starting_structure": "a calculated one from the Alexandria database"}, "ground_state": {"method": "r²SCAN", "program": "dft", "energy_above_hull_meV_per_atom": 64, "magnetic_order": "ferrimagnetic"}, "notes_on_the_results": {"notes": ["Of the sites that DFT relaxed, the cheapest is S1.", "Relaxing moves the nearest atoms: 3 Mn by 0.17 to 0.28 Å outwards; 1 Mg by 1.60 Å outwards. The distances that shorten by 0.4 Å or more, to under 3.6 Å, are 1 Mg–S from 3.97 to 2.59 Å, 1 Mg–Mg from 4.41 to 3.08 Å, 2 Mg–S from 4.35 to 3.09 Å and 2 Mg–Mn from 4.15 to 3.53 Å.", "A learned potential (PET-OMat) gave DFT its first guesses, and found no other low minimum by pushing the atoms around this vacancy. From the undistorted crystal, DFT reached the same energy. Also relaxed: S3, 0.46 eV higher (its largest move is Mg's 1.69 Å and its shortest new contact is Mg–S at 2.67 Å); S2, 0.46 eV higher (its largest move is Mg's 1.74 Å and its shortest new contact is Mg–S at 2.68 Å). That comparison is only on the relaxation's coarser k-points.", "The remaining notes are on the crystal's structure and ground state.", "The crystal's relaxation began in space group R-3m with 14 atoms in the primitive cell, and didn't keep that symmetry.", "Against the structure on which the magnetic orders were first compared, the lowest one's relaxation strains the crystal by up to 4.7% and shifts atoms by up to 0.12 Å.", "The ground state's bands, in r²SCAN, touch or overlap only slightly, and that functional can close a real gap."]}, "run_times": {"this_property": ["The learned potential PET-OMat, relaxations of a supercell with a vacancy (55 atoms, 3 defect positions): 90 s on 16 vCPUs (AMD EPYC).", "r²SCAN relaxation in a fixed cell, 7 runs (16 k-points, spin-polarised): from 60 s (55 atoms, 5 steps) to 2.5 min (55 atoms, 11 steps) on 16 vCPUs (AMD EPYC), summing to 11 min.", "r²SCAN single point, 6 runs (spin-polarised): from 36 s (14 atoms, 8×8×8 k-mesh) to 6.8 min (56 atoms, 128 k-points) on 16 vCPUs (AMD EPYC), summing to 12 min.", "r²SCAN single point (14 atoms, 4×4×4 k-mesh, spin-polarised): 14 s on 4 vCPUs (AMD EPYC).", "Together these used 6.6 vCPU-hours.", "Its runs, timed or not, include those on the perfect crystal, but not any shared ones behind its element's energy."]}}